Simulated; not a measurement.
{"material": "P-3m1 Ni₂In₃(01-11) on Fm-3m TiN(100)", "family": "joints between two conductors", "design": {"substrate": "TiN", "film": "Ni2In3", "fit": 1}, "method": "One abrupt interface between two stoichiometric slabs in vacuum, at 0 K, with the film strained to the substrate. Indices are on the axes of each space group's standard setting. Each crystal was relaxed beforehand in r²SCAN+rVV10 in VASP. The learned potential PET-MAD ranked its faces and endings, and with D3 chose the arrangement, and but for magnetic metals and some other magnets set the film's thinning and inner displacements and each slab's far face, which DFT holds as they are. r²SCAN+rVV10 in our DFT code (PAW, 480 eV, dipole correction) relaxed up to 6 Å on each side of the interface, and the same atoms of each slab alone, for up to three pairs of endings. The values are those of the pair with the highest work of separation less the cost of its two cuts, which is the potential's less what the bare slabs gain in DFT.", "check_against_measurements": {"summary": "The works were compared with published values for 30 pairs. The 6 pairs of solid elements, whose values rest on estimated surface energies, were 0.27 J/m² off (root mean square), but the 24 of a metal on a carbide, nitride or boride, mostly measured as liquid drops and then raised by 28% (the median by which the solid metals' calculated surface energies exceed their liquids' measured surface tensions), were 1.3 J/m² too high on average, and their differences hardly beat predicting none (1.15 against 1.26 J/m²). The work functions of 41 faces, nearly all of elements, were 0.31 eV off, and 0.11 eV too low on average. Works between other compounds, and the distance, are unchecked. About a fifth of the library was added after this comparison: most of its magnets, ordered alloys and semimetals, every crystal of over 24 atoms, and those with Pr, Nd or a noble gas.", "properties": {"work of separation": {"bar": "missed, with an error in a change of 1.18 J/m², against a bar of 0.45 and 1.44 for predicting no change", "least_change_taken_as_resolved": "1.45 J/m²"}, "contact potential": {"bar": "missed, with an error in a change of 0.41 eV, against a bar of 0.30 and 0.82 for predicting no change", "least_change_taken_as_resolved": "0.45 eV"}}}, "warnings": ["Nothing tests how far the two crystals would react in time, or whether this interface could be grown. Other faces, endings or oxygen contents can give very different values."], "substrate": {"formula": "TiN", "space_group": "Fm-3m", "lattice_lengths_A": [4.233, 4.233, 4.233], "face": "(100)", "cells_in_the_ending": 1, "outer_planes_before_relaxing": "TiN, TiN at 2.1 Å", "on_the_relaxed_bare_face": "each element's outermost atom lies at a depth of 0.0 Å for N and 0.2 Å for Ti", "bare_work_function_eV": 2.84}, "film": {"formula": "Ni2In3", "space_group": "P-3m1", "lattice_lengths_A": [4.377, 4.377, 5.264], "face": "(01-11)", "cells_in_the_ending": 1, "outer_planes_before_relaxing": "In, Ni at 0.4 Å, In at 1.0 Å, Ni at 1.6 Å", "on_the_relaxed_bare_face": "each element's outermost atom lies at a depth of 0.0 Å for In and 0.5 Å for Ni", "note": "The lattice lengths are the unstrained crystal's, and the bare levels the strained film's.", "bare_work_function_eV": 4.28}, "fit": "1 cell of Ni₂In₃(01-11) on 3 of TiN(100), with [2-1-10] along [001], in 26.9 Å² and 56 atoms; the film is strained by −2.1% and −3.3% in the plane and +2.6% along its normal", "values": {"work_of_separation_J_per_m2": 1.66, "shortest_distance_across_A": 1.93, "contact_potential_eV": 1.44}, "standard_errors": {}, "definitions": {"work_of_separation_J_per_m2": "The energy to part the interface into two relaxed slabs, with the film still strained.", "shortest_distance_across_A": "The shortest distance between an atom of the substrate and one of the film.", "contact_potential_eV": "The film's work function less the substrate's, on the bare faces that join."}, "search": ["the learned potential PET-MAD, with D3's dispersion, relaxed 32 placings, and has a work of separation of 1.78 J/m² for this one", "TiN ends, before relaxing and in one cell of its face, in TiN, TiN at 2.1 Å", "Ni₂In₃ ends, before relaxing and in one cell of its face, in In, Ni at 0.4 Å, In at 1.0 Å, Ni at 1.6 Å"], "other_endings": [], "bonding": "shortest distance across 1.93 Å (Ni–N, the film's atom first); contacts within 1.17 times their covalent radii and 0.7 Å of both atoms' shortest: Ni–N 3.7 per nm² at 1.93 Å, In–N 3.7 per nm² at 2.30 Å, In–Ti 7.4 per nm² at 2.92–3.01 Å", "structure": {"cell_A": [[2.993, 2.993, 0.0], [-5.986, 2.993, 0.0], [0.0, 0.0, 38.4]], "symbols": "Ti N Ti N Ti N Ti N Ti N Ti N Ti N Ti N Ti N Ti N Ti N Ti N Ti N Ti N Ti N Ti N Ti N Ti N In Ni In Ni In In Ni In Ni In In Ni In Ni In In Ni In Ni In", "substrate_atoms": 36, "positions_from_the_learned_potential_A": [[-1.5, 4.49, 7.47], [-2.99, 2.99, 7.29], [-3.0, 2.99, 9.47], [-1.5, 4.49, 9.45], [-1.5, 4.49, 11.55], [-2.99, 2.99, 11.58], [-3.0, 3.0, 13.69], [-1.5, 4.49, 13.68], [-1.51, 4.5, 15.78], [-2.99, 2.99, 15.8], [-3.02, 3.02, 17.87], [-1.5, 4.49, 17.87], [-4.49, 4.49, 7.47], [-5.98, 2.99, 7.29], [2.99, 2.99, 9.47], [-4.49, 4.49, 9.45], [1.49, 1.5, 11.55], [-2.99, 5.98, 11.58], [-0.0, 0.0, 13.7], [-4.49, 4.49, 13.67], [-4.49, 4.49, 15.79], [-2.99, 5.98, 15.83], [-2.98, 5.97, 17.91], [1.48, 1.51, 17.92], [-1.5, 1.49, 7.47], [0.0, 2.99, 7.29], [-0.0, 2.99, 9.47], [-1.5, 1.49, 9.45], [-1.5, 1.5, 11.55], [-0.0, 2.99, 11.58], [0.01, 2.99, 13.7], [-1.5, 1.5, 13.66], [-1.49, 1.49, 15.77], [-0.0, 3.0, 15.8], [0.02, 2.98, 17.81], [-1.48, 1.48, 17.86], [0.14, 2.86, 31.11], [-0.29, 0.29, 30.58], [-3.75, 3.75, 30.46], [-1.43, 4.43, 29.56], [-1.81, 1.81, 29.14], [-2.9, 5.89, 28.03], [-3.28, 3.28, 27.64], [-0.83, 3.82, 27.03], [-1.37, 1.37, 26.38], [1.26, 1.73, 26.04], [-2.85, 2.85, 24.88], [-0.23, 3.22, 24.5], [-0.73, 0.73, 23.94], [-4.28, 4.28, 23.26], [-1.68, 4.67, 22.85], [0.19, 2.8, 21.87], [-0.17, 0.17, 21.42], [-3.85, 3.85, 20.59], [-1.38, 4.38, 19.81], [-1.72, 1.72, 20.11]], "relaxed_positions_A": [[-1.5, 4.49, 7.47], [-2.99, 2.99, 7.29], [-3.0, 2.99, 9.47], [-1.5, 4.49, 9.45], [-1.5, 4.49, 11.55], [-2.99, 2.99, 11.58], [-3.0, 3.0, 13.69], [-1.5, 4.49, 13.67], [-1.51, 4.5, 15.78], [-2.99, 2.99, 15.81], [-3.03, 3.03, 17.87], [-1.5, 4.49, 17.9], [-4.49, 4.49, 7.47], [-5.98, 2.99, 7.29], [2.99, 2.99, 9.47], [-4.49, 4.49, 9.45], [1.49, 1.5, 11.55], [-2.99, 5.98, 11.58], [0.0, -0.0, 13.69], [-4.49, 4.49, 13.66], [-4.49, 4.49, 15.78], [-2.99, 5.98, 15.84], [-2.98, 5.97, 17.92], [1.48, 1.51, 17.92], [-1.5, 1.49, 7.47], [0.0, 2.99, 7.29], [-0.0, 2.99, 9.47], [-1.5, 1.49, 9.45], [-1.5, 1.5, 11.55], [-0.0, 2.99, 11.58], [-0.0, 2.99, 13.7], [-1.5, 1.5, 13.66], [-1.48, 1.48, 15.77], [-0.01, 3.0, 15.81], [0.01, 2.98, 17.82], [-1.49, 1.49, 17.86], [0.16, 2.84, 31.16], [-0.27, 0.28, 30.64], [-3.73, 3.73, 30.52], [-1.41, 4.41, 29.61], [-1.78, 1.79, 29.2], [-2.88, 5.88, 28.08], [-3.26, 3.26, 27.7], [-0.8, 3.8, 27.09], [-1.35, 1.35, 26.43], [1.28, 1.72, 26.09], [-2.84, 2.84, 24.94], [-0.21, 3.21, 24.55], [-0.72, 0.72, 23.99], [-4.28, 4.28, 23.31], [-1.69, 4.68, 22.89], [0.19, 2.81, 21.91], [-0.18, 0.18, 21.44], [-3.85, 3.85, 20.64], [-1.38, 4.38, 19.82], [-1.72, 1.73, 20.14]], "largest_force_eV_per_A": 0.016}, "run_times": ["structure search with the learned potential PET-MAD and D3 (56 atoms): 96 s on 16 vCPUs (Intel Xeon).", "r²SCAN+rVV10 relaxation of a slab in our DFT code, 3 runs (20 to 56 atoms): 29 to 132 s each on 16 vCPUs (AMD EPYC, Intel Xeon).", "r²SCAN+rVV10 single point of a slab in our DFT code, 3 runs (20 to 56 atoms): 27 to 81 s each on 16 vCPUs (AMD EPYC, Intel Xeon)."]}